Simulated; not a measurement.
{"series": "On oxides, a metal atom takes 3 dmae", "what_changes": "the surface", "about": "These values are gathered from the members' own records, and the series may have further members that aren't given here. A pair of members is compared in the methods that have both. The methods disagree on it if two put it in opposite orders, each by more than any stated margin, and it's otherwise too close to tell if one is within that margin. Signs are counted likewise. A percentage is null where the mean size is within the margin. Agreement between methods doesn't show that they're right.", "quantities": [{"quantity": "the energy to take up the last ligand from its acid, in eV", "methods_and_checks": ["A model of a step in thermal atomic layer etching. Materials and reagents are varied systematically, so this pair needn't be a known or workable etch. Each value is the energy of its equation's right side less the left, so a large positive one is a very unfavourable step. What isn't in square brackets is a gas. Each gas is the one written molecule, though some would condense or form dimers, as those of Al and Ga do strongly. Plane-wave PAW DFT, with no zero-point terms. Learned potentials proposed the structures, r²SCAN+rVV10 converged them, and any other method is a single point on those. RPBE has no dispersion term, so can put a state that dispersion binds, as it does a large adsorbed molecule, far too high. This sort missed our check against whether acetylacetone etches oxide powders continuously, a little or not at all, which tests only an order. Over 9 cases, the energy of an atom's whole removal from one flat face in r²SCAN+rVV10 put 7 of 20 like pairs (35%) in the measured order, where the mark was 75% and chance gives 50%. So these energies alone don't tell which oxides an acid etches. No other acid was tested. Split afterwards, 4 of 6 pairs of one valence were right, but only 3 of the other 14. The likely reason is that these energies lack the entropy of the gas that is used up, and so favour a metal that takes more ligands. With two or more ligands on the atom, one search alone can miss a far lower form. "], "members": [{"member": "amorphous SiO₂ with 1.4 free OH per nm²", "note": "No reliable value was found."}, {"member": "bare anatase TiO₂(101)", "note": "[Ti with 2 dmae, 2 H] + Hdmae → [Ti with 3 dmae, 3 H]. With 2 dmae, 1 of the surface's own O has changed site. That state's energy includes this, on which the methods can differ much. With 3 dmae, 2 of the surface's own O have changed site. That state's energy includes this, on which the methods can differ much. dmae is 2-dimethylaminoethoxide. By a learned potential, the surface with 3 dmae on its Ti atom and 3 H on its O atoms is metastable by about 1.0 eV. Its own record lists a doubt.", "r²SCAN+rVV10": -0.43, "HSE06-D3(BJ)": -0.32, "rev-vdW-DF2": -0.12, "RPBE": 1.79, "ωB97M-V": -0.54}, {"member": "bare bixbyite In₂O₃(111)", "note": "[In with 2 dmae, 2 H] + Hdmae → [In with 3 dmae, 3 H]. With 2 dmae, 1 of the surface's own O has changed site. That state's energy includes this, on which the methods can differ much. dmae is 2-dimethylaminoethoxide. By a learned potential, the surface with 2 dmae on its In atom and 2 H on its O atoms is metastable by about 1.2 eV. Its own record lists a doubt.", "r²SCAN+rVV10": -0.43, "HSE06-D3(BJ)": -0.35, "rev-vdW-DF2": -0.31, "RPBE": 1.08}, {"member": "bare bixbyite Y₂O₃(111)", "note": "[Y with 2 dmae, 2 H] + Hdmae → [Y with 3 dmae, 3 H]. With 2 dmae, 2 of the surface's own O have changed site. That state's energy includes this, on which the methods can differ much. With 3 dmae, 3 of the surface's own O have changed site. That state's energy includes this, on which the methods can differ much. dmae is 2-dimethylaminoethoxide. By a learned potential, the surface with 2 dmae on its Y atom and 2 H on its O atoms is metastable by about 1.0 eV.", "r²SCAN+rVV10": -2.01, "HSE06-D3(BJ)": -1.94, "rev-vdW-DF2": -1.69, "RPBE": -0.2, "ωB97M-V": -2.14}, {"member": "bare monoclinic HfO₂(-111)", "note": "[Hf with 2 dmae, 2 H] + Hdmae → [Hf with 3 dmae, 3 H]. With 2 dmae, 1 of the surface's own O has changed site. That state's energy includes this, on which the methods can differ much. With 3 dmae, 2 of the surface's own O have changed site. That state's energy includes this, on which the methods can differ much. dmae is 2-dimethylaminoethoxide. By a learned potential, the surface with 3 dmae on its Hf atom and 3 H on its O atoms is metastable by about 0.9 eV. Its own record lists a doubt.", "r²SCAN+rVV10": -0.97, "HSE06-D3(BJ)": -0.85, "rev-vdW-DF2": -0.65, "ωB97M-V": -1.12}, {"member": "bare monoclinic ZrO₂(-111)", "note": "[Zr with 2 dmae, 2 H] + Hdmae → [Zr with 3 dmae, 3 H]. With 2 dmae, 1 of the surface's own O has changed site. That state's energy includes this, on which the methods can differ much. With 3 dmae, 2 of the surface's own O have changed site. That state's energy includes this, on which the methods can differ much. dmae is 2-dimethylaminoethoxide. By a learned potential, the surface with 3 dmae on its Zr atom and 3 H on its O atoms is metastable by about 0.5 eV. Its own record lists a doubt.", "r²SCAN+rVV10": -1.08, "HSE06-D3(BJ)": -0.96, "rev-vdW-DF2": -0.78, "RPBE": 0.94, "ωB97M-V": -1.22}, {"member": "bare rutile SnO₂(110)", "note": "No reliable value was found."}, {"member": "bare rutile TiO₂(110)", "note": "[Ti with 2 dmae, 2 H] + Hdmae → [Ti with 3 dmae, 3 H]. With 2 dmae, the Ti atom has moved 5.2 Å from its site, and is already partly removed. With 3 dmae, the Ti atom has moved 5.4 Å from its site, and is already partly removed. dmae is 2-dimethylaminoethoxide. By a learned potential, the surface with 2 dmae on its Ti atom and 2 H on its O atoms is metastable by about 1.6 eV. Its own record lists a doubt.", "r²SCAN+rVV10": -1.79, "HSE06-D3(BJ)": -1.67, "rev-vdW-DF2": -1.37, "ωB97M-V": -1.9}, {"member": "bare α-Al₂O₃(0001)", "note": "[Al with 2 dmae, 2 H] + Hdmae → [Al with 3 dmae, 3 H]. With 2 dmae, the Al atom has moved 3.0 Å from its site. With 3 dmae, the Al atom has moved 5.6 Å from its site. dmae is 2-dimethylaminoethoxide. Its own record lists a doubt.", "r²SCAN+rVV10": -2.72, "HSE06-D3(BJ)": -2.8, "rev-vdW-DF2": -2.44, "RPBE": -0.99, "ωB97M-V": -2.76}, {"member": "bare β-Ga₂O₃(010)", "note": "[Ga with 2 dmae, 2 H] + Hdmae → [Ga with 3 dmae, 3 H]. With 2 dmae, 1 of the surface's own O has changed site. That state's energy includes this, on which the methods can differ much. With 3 dmae, 1 of the surface's own O has changed site. That state's energy includes this, on which the methods can differ much. dmae is 2-dimethylaminoethoxide. By a learned potential, the surface with 3 dmae on its Ga atom and 3 H on its O atoms is metastable by about 0.7 eV. The whole face can rebuild to a lower form. Its own record lists a doubt.", "r²SCAN+rVV10": -1.48, "HSE06-D3(BJ)": -1.23, "rev-vdW-DF2": -1.15, "RPBE": 0.78, "ωB97M-V": -1.54}]}, {"quantity": "the energy for the atom to leave with its ligands, in eV", "methods_and_checks": ["A model of a step in thermal atomic layer etching. Materials and reagents are varied systematically, so this pair needn't be a known or workable etch. Each value is the energy of its equation's right side less the left, so a large positive one is a very unfavourable step. What isn't in square brackets is a gas. Each gas is the one written molecule, though some would condense or form dimers, as those of Al and Ga do strongly. Plane-wave PAW DFT, with no zero-point terms. Learned potentials proposed the structures, r²SCAN+rVV10 converged them, and any other method is a single point on those. RPBE has no dispersion term, so can put a state that dispersion binds, as it does a large adsorbed molecule, far too high. This sort missed our check against whether acetylacetone etches oxide powders continuously, a little or not at all, which tests only an order. Over 9 cases, the energy of an atom's whole removal from one flat face in r²SCAN+rVV10 put 7 of 20 like pairs (35%) in the measured order, where the mark was 75% and chance gives 50%. So these energies alone don't tell which oxides an acid etches. No other acid was tested. Split afterwards, 4 of 6 pairs of one valence were right, but only 3 of the other 14. The likely reason is that these energies lack the entropy of the gas that is used up, and so favour a metal that takes more ligands. With two or more ligands on the atom, one search alone can miss a far lower form. "], "members": [{"member": "bare bixbyite In₂O₃(111)", "note": "[In with 3 dmae, 3 H] → [vacancy, 3 H] + In(dmae)₃. By a learned potential, the surface with 3 dmae on its In atom and 3 H on its O atoms is metastable by about 0.6 eV. Its own record lists a doubt.", "r²SCAN+rVV10": 4.04, "HSE06-D3(BJ)": 3.96, "rev-vdW-DF2": 3.16, "RPBE": -0.17, "ωB97M-V": 4.12}, {"member": "bare bixbyite Y₂O₃(111)", "note": "[Y with 3 dmae, 3 H] → [vacancy, 3 H] + Y(dmae)₃. With 3 dmae, 3 of the surface's own O have changed site. That state's energy includes this, on which the methods can differ much. By a learned potential, the surface with 3 dmae on its Y atom and 3 H on its O atoms is metastable by about 0.9 eV.", "r²SCAN+rVV10": 6.82, "HSE06-D3(BJ)": 6.97, "rev-vdW-DF2": 6.02, "RPBE": 2.73, "ωB97M-V": 7.25}, {"member": "bare α-Al₂O₃(0001)", "note": "[Al with 3 dmae, 3 H] → [vacancy, 3 H] + Al(dmae)₃. With 3 dmae, the Al atom has moved 5.6 Å from its site. Its own record lists a doubt.", "r²SCAN+rVV10": 7.53, "HSE06-D3(BJ)": 7.93, "rev-vdW-DF2": 6.86, "RPBE": 3.69, "ωB97M-V": 7.71}, {"member": "bare β-Ga₂O₃(010)", "note": "[Ga with 3 dmae, 3 H] → [vacancy, 3 H] + Ga(dmae)₃. With 3 dmae, 1 of the surface's own O has changed site. That state's energy includes this, on which the methods can differ much. Around the vacancy, 1 of the surface's own O has changed site. That state's energy includes this, on which the methods can differ much. By a learned potential, the surface with 3 dmae on its Ga atom and 3 H on its O atoms is metastable by about 0.7 eV. The whole face can rebuild to a lower form. Its own record lists a doubt.", "r²SCAN+rVV10": 5.31, "HSE06-D3(BJ)": 5.04, "rev-vdW-DF2": 4.27, "RPBE": 0.06, "ωB97M-V": 5.51}], "agreement": {"margin": 0.03, "all methods but RPBE": {"on_each_member's_sign": {"agree": 4, "disagree": 0}, "on_each_pair's_order": {"agree": 6, "disagree": 0}}, "all methods": {"on_each_member's_sign": {"agree": 3, "disagree": 1}, "on_each_pair's_order": {"agree": 6, "disagree": 0}}, "HSE06-D3(BJ) against r²SCAN+rVV10": {"on_each_member's_sign": {"agree": 4, "disagree": 0}, "on_each_pair's_order": {"agree": 6, "disagree": 0}, "mean_difference": 0.05, "mean_absolute_difference_as_percent_of_the_mean_size": 3.8, "mean_absolute_difference_in_changes_between_members_as_percent_of_their_mean_size": 18.7}, "rev-vdW-DF2 against r²SCAN+rVV10": {"on_each_member's_sign": {"agree": 4, "disagree": 0}, "on_each_pair's_order": {"agree": 6, "disagree": 0}, "mean_difference": -0.848, "mean_absolute_difference_as_percent_of_the_mean_size": 14.3, "mean_absolute_difference_in_changes_between_members_as_percent_of_their_mean_size": 9.9}, "ωB97M-V against r²SCAN+rVV10": {"on_each_member's_sign": {"agree": 4, "disagree": 0}, "on_each_pair's_order": {"agree": 6, "disagree": 0}, "mean_difference": 0.222, "mean_absolute_difference_as_percent_of_the_mean_size": 3.8, "mean_absolute_difference_in_changes_between_members_as_percent_of_their_mean_size": 8.9}, "RPBE against r²SCAN+rVV10": {"on_each_member's_sign": {"agree": 3, "disagree": 1}, "on_each_pair's_order": {"agree": 6, "disagree": 0}, "mean_difference": -4.35, "mean_absolute_difference_as_percent_of_the_mean_size": 73.4, "mean_absolute_difference_in_changes_between_members_as_percent_of_their_mean_size": 36.3}}}, {"quantity": "the energy of the whole removal from this site, in eV", "methods_and_checks": ["A model of a step in thermal atomic layer etching. Materials and reagents are varied systematically, so this pair needn't be a known or workable etch. Each value is the energy of its equation's right side less the left, so a large positive one is a very unfavourable step. What isn't in square brackets is a gas. Each gas is the one written molecule, though some would condense or form dimers, as those of Al and Ga do strongly. Plane-wave PAW DFT, with no zero-point terms. Learned potentials proposed the structures, r²SCAN+rVV10 converged them, and any other method is a single point on those. RPBE has no dispersion term, so can put a state that dispersion binds, as it does a large adsorbed molecule, far too high. This sort missed our check against whether acetylacetone etches oxide powders continuously, a little or not at all, which tests only an order. Over 9 cases, the energy of an atom's whole removal from one flat face in r²SCAN+rVV10 put 7 of 20 like pairs (35%) in the measured order, where the mark was 75% and chance gives 50%. So these energies alone don't tell which oxides an acid etches. No other acid was tested. Split afterwards, 4 of 6 pairs of one valence were right, but only 3 of the other 14. The likely reason is that these energies lack the entropy of the gas that is used up, and so favour a metal that takes more ligands. With two or more ligands on the atom, one search alone can miss a far lower form. "], "members": [{"member": "bare bixbyite In₂O₃(111)", "note": "[surface] + 3 Hdmae → [vacancy, 3 H] + In(dmae)₃. Its own record lists a doubt.", "r²SCAN+rVV10": -0.38, "HSE06-D3(BJ)": -0.12, "rev-vdW-DF2": -0.23, "RPBE": 0.75, "ωB97M-V": -0.33}, {"member": "bare bixbyite Y₂O₃(111)", "note": "[surface] + 3 Hdmae → [vacancy, 3 H] + Y(dmae)₃.", "r²SCAN+rVV10": -0.36, "HSE06-D3(BJ)": -0.12, "rev-vdW-DF2": -0.3, "RPBE": 0.29, "ωB97M-V": -0.28}, {"member": "bare α-Al₂O₃(0001)", "note": "[surface] + 3 Hdmae → [vacancy, 3 H] + Al(dmae)₃. Its own record lists a doubt.", "r²SCAN+rVV10": -2.25, "HSE06-D3(BJ)": -1.85, "rev-vdW-DF2": -1.99, "RPBE": -0.9, "ωB97M-V": -2.17}, {"member": "bare β-Ga₂O₃(010)", "note": "[surface] + 3 Hdmae → [vacancy, 3 H] + Ga(dmae)₃. Around the vacancy, 1 of the surface's own O has changed site. That state's energy includes this, on which the methods can differ much. The whole face can rebuild to a lower form. Its own record lists a doubt.", "r²SCAN+rVV10": -3.56, "HSE06-D3(BJ)": -3.31, "rev-vdW-DF2": -3.23, "RPBE": -2.35, "ωB97M-V": -3.51}], "agreement": {"margin": 0.03, "all methods but RPBE": {"on_each_member's_sign": {"agree": 4, "disagree": 0}, "on_each_pair's_order": {"agree": 5, "disagree": 1}}, "all methods": {"on_each_member's_sign": {"agree": 2, "disagree": 2}, "on_each_pair's_order": {"agree": 5, "disagree": 1}}, "HSE06-D3(BJ) against r²SCAN+rVV10": {"on_each_member's_sign": {"agree": 4, "disagree": 0}, "on_each_pair's_order": {"agree": 5, "disagree": 0, "too_close_to_tell": 1}, "mean_difference": 0.287, "mean_absolute_difference_as_percent_of_the_mean_size": 17.6, "mean_absolute_difference_in_changes_between_members_as_percent_of_their_mean_size": 4.3}, "rev-vdW-DF2 against r²SCAN+rVV10": {"on_each_member's_sign": {"agree": 4, "disagree": 0}, "on_each_pair's_order": {"agree": 5, "disagree": 0, "too_close_to_tell": 1}, "mean_difference": 0.2, "mean_absolute_difference_as_percent_of_the_mean_size": 12.2, "mean_absolute_difference_in_changes_between_members_as_percent_of_their_mean_size": 8.0}, "ωB97M-V against r²SCAN+rVV10": {"on_each_member's_sign": {"agree": 4, "disagree": 0}, "on_each_pair's_order": {"agree": 5, "disagree": 0, "too_close_to_tell": 1}, "mean_difference": 0.065, "mean_absolute_difference_as_percent_of_the_mean_size": 4.0, "mean_absolute_difference_in_changes_between_members_as_percent_of_their_mean_size": 1.0}, "RPBE against r²SCAN+rVV10": {"on_each_member's_sign": {"agree": 2, "disagree": 2}, "on_each_pair's_order": {"agree": 5, "disagree": 0, "too_close_to_tell": 1}, "mean_difference": 1.08, "mean_absolute_difference_as_percent_of_the_mean_size": 66.3, "mean_absolute_difference_in_changes_between_members_as_percent_of_their_mean_size": 19.0}}}, {"quantity": "the energy of the whole removal from the bulk crystal, in eV", "methods_and_checks": ["A model of a step in thermal atomic layer etching. Materials and reagents are varied systematically, so this pair needn't be a known or workable etch. Each value is the energy of its equation's right side less the left, so a large positive one is a very unfavourable step. What isn't in square brackets is a gas. Each gas is the one written molecule, though some would condense or form dimers, as those of Al and Ga do strongly. Plane-wave PAW DFT, with no zero-point terms. Learned potentials proposed the structures, r²SCAN+rVV10 converged them, and any other method is a single point on those. RPBE has no dispersion term, so can put a state that dispersion binds, as it does a large adsorbed molecule, far too high. This sort missed our check against whether acetylacetone etches oxide powders continuously, a little or not at all, which tests only an order. Over 9 cases, the energy of an atom's whole removal from one flat face in r²SCAN+rVV10 put 7 of 20 like pairs (35%) in the measured order, where the mark was 75% and chance gives 50%. So these energies alone don't tell which oxides an acid etches. No other acid was tested. Split afterwards, 4 of 6 pairs of one valence were right, but only 3 of the other 14. The likely reason is that these energies lack the entropy of the gas that is used up, and so favour a metal that takes more ligands. With two or more ligands on the atom, one search alone can miss a far lower form. "], "members": [{"member": "bare bixbyite In₂O₃(111)", "note": "[In's share of the crystal] + 3 Hdmae → In(dmae)₃ + 1.5 H₂O. It doesn't depend on the face. Its own record lists a doubt.", "r²SCAN+rVV10": 0.86, "HSE06-D3(BJ)": 1.02, "rev-vdW-DF2": 0.69, "ωB97M-V": 0.85}, {"member": "bare bixbyite Y₂O₃(111)", "note": "[Y's share of the crystal] + 3 Hdmae → Y(dmae)₃ + 1.5 H₂O. It doesn't depend on the face.", "r²SCAN+rVV10": 1.05, "HSE06-D3(BJ)": 1.28, "rev-vdW-DF2": 0.95, "RPBE": 1.17, "ωB97M-V": 1.1}, {"member": "bare α-Al₂O₃(0001)", "note": "[Al's share of the crystal] + 3 Hdmae → Al(dmae)₃ + 1.5 H₂O. It doesn't depend on the face. Its own record lists a doubt.", "r²SCAN+rVV10": 0.67, "HSE06-D3(BJ)": 0.92, "rev-vdW-DF2": 0.57, "RPBE": 0.8, "ωB97M-V": 0.67}, {"member": "bare β-Ga₂O₃(010)", "note": "[Ga's share of the crystal] + 3 Hdmae → Ga(dmae)₃ + 1.5 H₂O. It doesn't depend on the face. Its own record lists a doubt.", "r²SCAN+rVV10": 0.42, "HSE06-D3(BJ)": 0.57, "rev-vdW-DF2": 0.3, "RPBE": 0.57, "ωB97M-V": 0.43}]}]}